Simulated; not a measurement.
{"formula": "FrY2F7", "space_group": "Cmmm", "property": "spin–orbit splittings at the band edges", "method": {"name": "r²SCAN with spin–orbit coupling", "program": "dft", "known_error": "In our tests on 11 semiconductors with no atom heavier than tellurium, r²SCAN's split-off energies were typically 5% under the measured ones (in Carrier and Wei, arXiv:cond-mat/0403409), while its gaps are usually too narrow, and its spin splittings have had only one test against measurement (Sakano et al., arXiv:1205.3005)."}, "notes": ["The bands, and so the gap, were made self-consistent with spin–orbit coupling, with no atom moved.", "The crystal has an inversion, which with time reversal keeps every level twofold, so no band's spins are split.", "Coordinates of k are in the reciprocal axes of the conventional cell.", "The remaining notes are on the crystal's structure and ground state.", "Nearly all the compounds of Fr from which the hull is built are copies of like elements' compounds, so a missing competing phase is likelier than usual.", "The gap of a halide in r²SCAN is typically 25 to 35% too narrow, by our tests.", "With spin–orbit coupling a gap in r²SCAN is usually too narrow, so it needn't be nearer the real one than the gap without."], "structure": {"cell": {"a": 6.999, "b": 11.664, "c": 4.405}, "sites": [["Fr", "2a", 0, 0, 0], ["Y", "4j", 0, 0.3093, 0.5], ["F", "2c", 0.5, 0, 0.5], ["F", "4i", 0, 0.3018, 0], ["F", "8q", 0.1887, 0.1505, 0.5]], "relaxed_in": "r²SCAN", "starting_structure": "a guess, made by putting other elements into another crystal's structure, with its cell estimated from like compounds, by learned potentials and a fit to DFT's volumes"}, "values": {"r²SCAN_gap_without_the_coupling_eV": 7.27, "r²SCAN_gap_with_the_coupling_eV": 7.06, "valence_top_at": "zone-boundary point k = (0, 1, 0.5)", "conduction_bottom_at": "Γ", "valence_spin_splitting_meV": 0, "valence_spin_splitting_coefficient_α_eV_Å": 0, "conduction_spin_splitting_meV": 0, "conduction_spin_splitting_coefficient_α_eV_Å": 0}, "ground_state": {"method": "r²SCAN", "program": "dft", "energy_above_hull_meV_per_atom": 0, "magnetic_order": "none"}, "notes_on_the_results": {"notes": ["Without the coupling, the valence edge at the zone-boundary point k = (0.5, 0.5, 0.5) has three levels within 500 meV. With it, the second pair of levels there lies 386 meV lower than the first, and the third 663 meV lower. The closest fit to one threefold level has a split-off energy of 339 meV. That doesn't count as a value, since levels so far apart may be unrelated, and fit by chance.", "Without the coupling, the conduction edge isn't a threefold level that lies clear of the other bands, so it gets no split-off energy."]}, "run_times": {"this_property": ["r²SCAN+SOC single point with band energies (10 atoms, 48 k-points, with a search for the band edges over many further k-points): 2.3 min on 16 vCPUs (Intel Xeon)."]}}